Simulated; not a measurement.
{"formula": "C38H20N4O2", "space_group": "P-1", "property": "Bader charges", "method": {"name": "r²SCAN+rVV10, with Bader's analysis of the density", "program": "our DFT code", "known_error": "In our tests on over 100 crystals, our DFT code's and VASP's mean charges of an element differed by 0.01 e in the median, and by about 0.3 e at most, in perchlorates, where our DFT code's match a calculation with all the electrons."}, "notes": ["Sites are numbered by element in the order of the structure's list, and are given only where an element's atoms differ by 0.05 e or more.", "A Bader charge is not an oxidation state: in a salt it's usually smaller, and in an alloy it also counts how the atoms share the space.", "Our own script averages the atoms' charges, and gives any maximum of the density on a bond between two like atoms of a non-metal or metalloid to those atoms."], "caution": "The crystal's structure or ground state is in some doubt; see the notes after the results.", "structure": {"cell": {"a": 7.051, "b": 9.464, "c": 10.428, "alpha": 111.11, "beta": 104.93, "gamma": 91.24}, "sites": [["C", "2i", 0.0165, 0.0859, 0.3029], ["C", "2i", 0.0425, 0.3476, 0.4726], ["C", "2i", 0.0648, 0.6116, 0.6415], ["C", "2i", 0.0843, 0.195, 0.445], ["C", "2i", 0.0864, 0.8742, 0.8071], ["C", "2i", 0.1077, 0.4594, 0.6141], ["C", "2i", 0.1298, 0.723, 0.7827], ["C", "2i", 0.1926, 0.1582, 0.5615], ["C", "2i", 0.2136, 0.4187, 0.7284], ["C", "2i", 0.234, 0.6792, 0.8953], ["C", "2i", 0.2378, 0.7016, 0.2757], ["C", "2i", 0.2544, 0.2657, 0.6982], ["C", "2i", 0.2632, 0.2694, 0.0985], ["C", "2i", 0.2724, 0.5316, 0.8691], ["C", "2i", 0.3796, 0.2618, 0.2277], ["C", "2i", 0.3927, 0.5348, 0.3831], ["C", "2i", 0.4305, 0.1143, 0.2143], ["C", "2i", 0.4394, 0.3806, 0.3621], ["C", "2i", 0.452, 0.6477, 0.5165], ["H", "2i", 0.046, 0.9688, 0.2809], ["H", "2i", 0.137, 0.9595, 0.9152], ["H", "2i", 0.1406, 0.686, 0.1708], ["H", "2i", 0.1577, 0.7436, 0.356], ["H", "2i", 0.2249, 0.0417, 0.5409], ["H", "2i", 0.282, 0.7651, 1.0033], ["H", "2i", 0.3333, 0.2339, 0.7855], ["H", "2i", 0.3463, 0.4982, 0.9566], ["H", "2i", 0.3704, 0.7804, 0.3027], ["H", "2i", 0.4185, 0.7625, 0.5316], ["O", "2i", 0.2907, 0.5531, 0.265], ["N", "2i", 0.1646, 0.2601, 0.9873], ["N", "2i", 0.4735, 0.9943, 0.2056]], "relaxed_in": "r²SCAN+rVV10", "starting_structure": "a measured one from the Crystallography Open Database"}, "values": {"mean_charges_e": {"C": 0.15, "H": 0.07, "O": -1.15, "N": -1.25}, "charges_of_unlike_sites_e": {"C1": -0.03, "C2": -0.03, "C3": -0.02, "C4": -0.02, "C5": -0.03, "C6": -0.02, "C7": -0.01, "C8": -0.05, "C9": -0.01, "C10": -0.04, "C11": 0.4, "C12": -0.03, "C13": 0.98, "C14": -0.03, "C15": 0.21, "C16": 0.61, "C17": 0.95, "C18": 0.06, "C19": 0.04, "H1": 0.07, "H2": 0.07, "H3": 0.11, "H4": 0.05, "H5": 0.05, "H6": 0.08, "H7": 0.1, "H8": 0.06, "H9": 0.07, "H10": 0.08}, "mean_basin_volumes_Å3": {"C": 9.7, "H": 6.5, "O": 13.3, "N": 22.5}}, "ground_state": {"method": "r²SCAN+rVV10", "program": "our DFT code", "energy_above_hull_meV_per_atom": 250, "magnetic_order": "none"}, "notes_on_the_results": {"notes": ["The remaining notes are on the crystal's structure and ground state.", "In our tests on crystals of molecules, so narrow a gap in r²SCAN+rVV10 was typically 25 to 40% narrower than HSE06's, which may itself be too narrow."]}, "run_times": {"this_property": ["Our DFT code, r²SCAN+rVV10 single point with Bader charges (64 atoms, 80 k-points): 54 s on 16 vCPUs (Intel Xeon)."]}}